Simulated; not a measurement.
{"formula": "KSb2O4(PO4)", "space_group": "C2/c", "property": "band gap", "method": {"name": "HSE06, without phonons or spin–orbit coupling, but for the values that name the coupling", "program": "dft", "known_error": "In our tests on crystals other than halides to which it gave 4 to 6 eV, HSE06 missed 14 measured band gaps by 0.4 eV on average, nearly always too narrow, and 28 edges of absorption by as much, either way."}, "notes": ["The change that spin–orbit coupling makes to the gap is from HSE06 made self-consistent with it.", "Coordinates of k are in the reciprocal axes of the conventional cell."], "values": {"band_gap_eV": 4.41, "gap_type": "indirect", "valence_top_at": "zone-boundary point k = (0.5, 0.5, 0)", "conduction_bottom_at": "Γ", "least_direct_gap_eV": 4.49, "least_direct_gap_at": "Γ", "band_gap_with_spin_orbit_eV": 4.42, "least_direct_gap_with_spin_orbit_eV": 4.49}, "structure": {"cell": {"a": 12.338, "b": 7.111, "c": 15.078, "beta": 95.81}, "sites": [["K", "8f", 0.0282, 0.1209, 0.3843], ["Sb", "8f", 0.1768, 0.3686, 0.9369], ["Sb", "8f", 0.2483, 0.3729, 0.2533], ["P", "8f", 0.1011, 0.3871, 0.606], ["O", "8f", 0.0149, 0.3672, 0.9381], ["O", "8f", 0.1111, 0.4497, 0.1736], ["O", "8f", 0.1279, 0.1989, 0.6537], ["O", "8f", 0.1616, 0.1804, 0.8421], ["O", "8f", 0.1659, 0.4224, 0.3547], ["O", "8f", 0.1667, 0.1669, 0.0285], ["O", "8f", 0.1757, 0.4212, 0.5322], ["O", "8f", 0.1843, 0.1219, 0.2472]], "relaxed_in": "r²SCAN", "starting_structure": "a calculated one from the Materials Project"}, "ground_state": {"method": "r²SCAN", "program": "dft", "energy_above_hull_meV_per_atom": 0, "band_gap_eV": 3.29, "band_gap_with_spin_orbit_eV": 3.3, "magnetic_order": "none"}, "run_times": {"this_property": ["HSE06 single point with band energies, 2 runs (48 atoms, 9 k-points): 26 s (bands at 1 k-point) and 44 s (bands at 6 k-points) on 16 vCPUs (AMD EPYC).", "HSE06+SOC single point with band energies (48 atoms, 9 k-points, bands at 1 k-point): 2.3 min on 32 vCPUs (AMD EPYC).", "Together these used 93 vCPU-minutes."]}}